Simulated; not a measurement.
{"formula": "BaGeSi", "space_group": "Pmmm", "property": "relaxed structure and formation energy", "method": {"name": "r²SCAN", "program": "dft", "known_error": "On alloys and other crystals with few anions or none in our tests, it missed measured formation enthalpies by 0.05 eV per atom and volumes by 1.5% on average. Its competing phases and elements may have used any of our builds. Put on one zero, their energies agreed within 0.13 meV per atom in nine of ten, but about one magnetic run in fifty ended in another state."}, "notes": ["A learned potential took the relaxation's first steps, and DFT finished it. No distortion of lower symmetry was looked for, except any that an order of spins or orbitals brings, so the crystal may be unstable against one.", "The hull is built from a list of measured and predicted phases of these elements, in the same method. Most of those were relaxed by a learned potential and then loosely by DFT, which in a few left the potential's cell as it was.", "The states at the Fermi level are averaged over about 0.1 eV.", "A label such as Ba1 counts that element's sites, in the structure's order.", "The formation energy is relative to bcc Ba, diamond Ge and diamond Si."], "values": {"formation_energy_eV_per_atom": -0.479, "energy_above_hull_meV_per_atom": 65, "cohesive_energy_eV_per_atom": 4.01, "band_gap_eV": 0.0, "states_at_fermi_level_per_eV_per_atom": 0.35, "unenhanced_sommerfeld_coefficient_mJ_per_K2_per_mol_of_atoms": 0.82, "density_g_per_cm3": 4.68, "volume_Å3_per_atom": 28.14, "magnetic_order": "none", "dimensions_of_bonding": 3, "is_polar": false, "nearest_neighbours_Å": {"Si–Si": 2.35, "Ge–Si": 2.43, "Ba–Si": 3.4, "Ba–Ge": 3.53}, "neighbours": {"Ba1": "8 Si at 3.40 Å, 4 Ge at 3.53 Å and 2 Ba at 4.05 Å", "Ba2": "8 Ge at 3.62 Å, 4 Si at 3.92 Å and 2 Ba at 4.05 Å", "Ge": "2 Si at 2.43 Å (113° apart), 1 Ge at 3.40 Å and 6 Ba (2 at 3.53 and 4 at 3.62 Å)", "Si": "1 Si at 2.35 Å, 2 Ge at 2.43 Å and 6 Ba (4 at 3.40 and 2 at 3.92 Å)"}, "lowest_mixture_of_other_formulas": [{"formula": "BaGe2", "space_group": "Pnma", "share_of_atoms": 0.5, "formation_energy_eV_per_atom": -0.631, "structure_is_from": "the Materials Project"}, {"formula": "BaSi2", "space_group": "Pnma", "share_of_atoms": 0.5, "formation_energy_eV_per_atom": -0.456, "structure_is_from": "the Materials Project"}], "energy_above_that_mixture_meV_per_atom": 65}, "structure": {"cell": {"a": 4.05, "b": 4.942, "c": 8.437}, "sites": [["Ba", "1a", 0, 0, 0], ["Ba", "1d", 0.5, 0, 0.5], ["Ge", "2r", 0, 0.5, 0.2986], ["Si", "2t", 0.5, 0.5, 0.1394]], "relaxed_in": "r²SCAN", "before_relaxation": {"source": "a calculated one from the Alexandria database", "space_group": "Pmmm", "cell": {"a": 4.124, "b": 4.95, "c": 8.298}, "sites": [["Ba", "1a", 0, 0, 0], ["Ba", "1d", 0.5, 0, 0.5], ["Ge", "2r", 0, 0.5, 0.3087], ["Si", "2t", 0.5, 0.5, 0.1434]]}}, "notes_on_the_results": {"notes": ["Another structure of this formula, one from the Materials Project in space group P2_13, lies 18 meV per atom below the crystal. That structure has a formation energy of −0.497 eV per atom and 26.6 Å³ per atom, and is listed with 12 atoms in its primitive cell. On its own mesh of k-points, that structure's gap is 0.3 eV in r²SCAN (a full calculation, which looks between those k-points, may find it up to 1 eV narrower, or closed).", "No moments survive from a start with parallel spins."]}, "run_times": {"relaxation_and_ground_state": ["The learned potential PET-MAD, first guess at the structure, which DFT may not use (6 atoms): 16 s on 4 vCPUs (Intel Xeon).", "r²SCAN single point, 4 runs (6 atoms): from 5 s (180 k-points, light settings) to 12 s (180 k-points, spin-polarised, light settings) on 4 vCPUs (AMD EPYC), summing to 33 s.", "r²SCAN relaxation (6 atoms, 252 k-points, 6 steps): 11 s on 4 vCPUs (AMD EPYC).", "r²SCAN relaxation (6 atoms, 504 k-points, 5 steps): 11 s on 16 vCPUs (AMD EPYC).", "r²SCAN single point with band energies (6 atoms, 252 k-points, bands at 236 k-points): 8 s on 16 vCPUs (AMD EPYC).", "Together these used 9.1 vCPU-minutes."]}}